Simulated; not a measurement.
{"formula": "SrRh2GaGe", "space_group": "P4/nmm", "property": "electric field gradients and quadrupole couplings", "method": {"name": "r²SCAN", "program": "dft", "known_error": "In our tests on 74 crystals, 83 quadrupole couplings of various elements lay typically 10% from the measured ones, and within 25% four times in five, though small ones can be far off."}, "notes": ["The gradients are for atoms at rest. Vzz is the tensor's principal value of largest size. A coupling is the size of eQVzz/h, for the isotope's tabulated quadrupole moment Q (Stone, IAEA, INDC(NDS)-0833, 2021). A site's number counts its element's sites in the structure's order."], "caution": "Some of these results are doubtful; see the notes after them.", "structure": {"origin_choice": 2, "cell": {"a": 4.254, "c": 10.336}, "sites": [["Sr", "2c", 0.25, 0.25, 0.2487], ["Rh", "2a", 0.75, 0.25, 0], ["Rh", "2c", 0.25, 0.25, 0.6316], ["Ga", "2b", 0.75, 0.25, 0.5], ["Ge", "2c", 0.25, 0.25, 0.8766]], "relaxed_in": "r²SCAN", "starting_structure": "a calculated one from the Open Quantum Materials Database"}, "values": {"sites": {"Sr": {"Vzz_1e21_V_per_m2": 0.94, "asymmetry": 0.0, "isotope": "87Sr", "quadrupole_coupling_size_MHz": 6.96, "highest_NQR_line_MHz": 1.16}, "Rh1": {"Vzz_1e21_V_per_m2": 2.67, "asymmetry": 0.0}, "Rh2": {"Vzz_1e21_V_per_m2": -4.63, "asymmetry": 0.0}, "Ga": {"Vzz_1e21_V_per_m2": -0.98, "asymmetry": 0.0, "Vzz_axis": "along c", "isotope": "69Ga", "quadrupole_coupling_size_MHz": 4.06, "highest_NQR_line_MHz": 2.03}, "Ge": {"Vzz_1e21_V_per_m2": -4.4, "asymmetry": 0.0, "isotope": "73Ge", "quadrupole_coupling_size_MHz": 20.8, "highest_NQR_line_MHz": 3.47}}}, "ground_state": {"method": "r²SCAN", "program": "dft", "energy_above_hull_meV_per_atom": 24, "magnetic_order": "none"}, "notes_on_the_results": {"notes": ["By Löwdin's projections, Ga's p orbital along the axis of Vzz holds 0.71 electrons, and the two across it 0.65 each on average. These counts move charge from anions to cations, so they compare only between sites with like neighbours, and to about 0.03 electron. In our tests an imbalance of under 0.2 electron followed the gradient poorly.", "At Sr, Rh1, Rh2 and Ge, a coarser mesh of k-points may change the gradient by up to a quarter, or by 0.04 × 10²¹ V/m² where it is small."]}, "run_times": {"this_property": ["r²SCAN single point with electric field gradients (10 atoms, 2,250 k-points): 22 s on 16 vCPUs (AMD EPYC).", "r²SCAN single point with electric field gradients (10 atoms, 968 k-points): 31 s on 4 vCPUs (AMD EPYC).", "r²SCAN single point (10 atoms, 486 k-points): 30 s on 4 vCPUs (AMD EPYC).", "Together these used 9.9 vCPU-minutes."]}}